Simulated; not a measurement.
{"formula": "CaTiS3", "space_group": "Pnma", "property": "refractive index and optical absorption", "method": {"name": "r²SCAN by independent particles, moved to HSE06's gap, without excitons, local fields, phonons or spin–orbit coupling", "program": "dft", "known_error": "In our tests on 54 crystals with direct gaps over 1.2 eV, it missed the refractive index measured below the gap by 3% on average, while Abbe numbers were about a quarter too high, and absorption near the edge was often only half the measured."}, "notes": ["The onsets share the error of HSE06's gap. In our tests on 150 semiconductors to which it gave 1 to 4 eV, HSE06 missed the measured gap by 0.3 eV on average, and was up to about 1 eV too narrow in ionic ones."], "values": {"refractive_index_at_long_wavelengths": 3.55, "electronic_permittivity": 12.6, "refractive_index_at_589_nm": 4.18, "refractive_index_at_589_nm_by_polarisation": {"along a": 4.37, "along b": 4.15, "along c": 4.03}, "birefringence_at_long_wavelengths": 0.135, "birefringence_at_589_nm": 0.338, "abbe_number": null, "onset_of_direct_absorption_at_1_per_μm_eV": 1.11, "onset_above_band_gap_eV": 0.08, "onset_of_direct_absorption_at_10_per_μm_eV": 1.42, "direct_absorption_at_589_nm_per_μm": 38, "efficiency_of_an_ideal_solar_cell_0.5_μm_thick_by_direct_absorption_percent": 29.8}, "structure": {"cell": {"a": 6.78, "b": 9.247, "c": 6.36}, "sites": [["Ca", "4c", 0.0926, 0.25, 0.4681], ["Ti", "4a", 0, 0, 0], ["S", "4c", 0.4818, 0.25, 0.6086], ["S", "8d", 0.192, 0.5535, 0.6859]], "relaxed_in": "r²SCAN", "starting_structure": "a calculated one from the Alexandria database"}, "ground_state": {"method": "r²SCAN", "program": "dft", "energy_above_hull_meV_per_atom": 66, "magnetic_order": "none"}, "notes_on_the_results": {"notes": ["Every transition is moved up by 0.49 eV, which makes the least direct gap 1.03 eV, as in HSE06. That is also its band gap.", "The transition across r²SCAN's least direct gap, at Γ, is weak: its Kane energy 2|p|²/m is 0.53 eV, as a mean over polarisations (0.00 along a, 0.00 along b and 1.6 along c). The first transition at that point whose mean Kane energy is 1 eV or more lies 0.19 eV higher.", "The polarisations' onsets lie close together: their spread, from where one reaches 1 per μm to where all do, is 0.08 eV.", "Up to 8 eV, the mean ε₂, smoothed by 0.1 eV, has peaks of 16 at 2.7 eV and 6.9 at 6.6 eV.", "Light of 589 nm lies above the direct gap, so the index there is the real part of a complex one, which we haven't tested and which can change fast with the wavelength. The mean index doesn't rise from 656 nm to 486, where it is 4.07 and 3.39, so it has no Abbe number.", "Sunlight (AM1.5G) offers 46.8 mA/cm² above the band gap of 1.03 eV, of which a film 500 nm thick on a mirror, with no reflection at its front, absorbs 44.0. With only the radiative loss of a perfect absorber with that gap, a film's efficiency would be 29.8%.", "The remaining notes are on the crystal's structure and ground state.", "At its size, the gap in r²SCAN is typically 20 to 40% too narrow, by our tests, and can be under half the real one."]}, "run_times": {"this_property": ["HSE06 single point with band energies (20 atoms, 54 k-points, bands at 5 k-points): 27 s on 32 vCPUs (AMD EPYC).", "HSE06 single point (20 atoms, 54 k-points): 20 s on 32 vCPUs (AMD EPYC).", "r²SCAN single point with independent-particle optics (20 atoms, 90 k-points, 45-point k-mesh for the optics, 197 bands, k·p interpolation between the k-points): 2.4 min on 4 vCPUs (AMD EPYC).", "r²SCAN single point with independent-particle optics (20 atoms, 90 k-points, 1 k-point for the optics, 69 empty bands): 30 s on 4 vCPUs (AMD EPYC).", "Together these used 37 vCPU-minutes."]}}